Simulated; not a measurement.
{"formula": "Au6Zn", "space_group": "R-3m", "property": "electric field gradients and quadrupole couplings", "method": {"name": "r²SCAN", "program": "dft", "known_error": "These runs use's own PAW data, which differ from the ground state's."}, "notes": ["The gradients are for atoms at rest. Vzz is the tensor's principal value of largest size. A coupling is the size of eQVzz/h, for the isotope's tabulated quadrupole moment Q (Stone, IAEA, INDC(NDS)-0833, 2021). A site's number counts its element's sites in the structure's order.", "Spin–orbit coupling is left out, which can move the gradients at and beside Au. In our tests it moved some heavy elements' by next to nothing, and Bi's in Bi₂Se₃ by over half."], "caution": "Some of these results are doubtful; see the notes after them.", "values": {"sites": {"Au1": {"Vzz_1e21_V_per_m2": 5.56, "asymmetry": 0.0, "Vzz_axis": "along c (along its bonds to Au and Zn)", "isotope": "197Au", "quadrupole_coupling_size_MHz": 73.6, "highest_NQR_line_MHz": 36.8}, "Au2": {"Vzz_1e21_V_per_m2": -4.42, "asymmetry": 0.0, "Vzz_axis": "along c (towards a neighbouring Au)", "isotope": "197Au", "quadrupole_coupling_size_MHz": 58.4, "highest_NQR_line_MHz": 29.2}, "Au3": {"Vzz_1e21_V_per_m2": -1.52, "asymmetry": 0.0, "Vzz_axis": "along c (towards a neighbouring Au)", "isotope": "197Au", "quadrupole_coupling_size_MHz": 20.1, "highest_NQR_line_MHz": 10.0}, "Zn": {"Vzz_1e21_V_per_m2": -0.46, "asymmetry": 0.0, "isotope": "67Zn", "quadrupole_coupling_size_MHz": 1.36, "highest_NQR_line_MHz": 0.407}}}, "structure": {"cell": {"a": 4.596, "c": 19.675}, "sites": [["Au", "6c", 0, 0, 0.1394], ["Au", "6c", 0, 0, 0.2885], ["Au", "6c", 0, 0, 0.4289], ["Zn", "3a", 0, 0, 0]], "relaxed_in": "r²SCAN", "starting_structure": "a calculated one from the Alexandria database"}, "ground_state": {"method": "r²SCAN", "program": "dft", "energy_above_hull_meV_per_atom": 43, "magnetic_order": "none"}, "notes_on_the_results": {"notes": ["By Löwdin's projections in the DFT code, Au1's d orbitals hold 9.78 electrons, and dxy + dx²−y² − (dxz + dyz)/2 − dz² is 0.00, with z along the axis of Vzz; Au2's d orbitals hold 9.79 electrons, and dxy + dx²−y² − (dxz + dyz)/2 − dz² is 0.00, with z along the axis of Vzz; Au3's d orbitals hold 9.77 electrons, and dxy + dx²−y² − (dxz + dyz)/2 − dz² is +0.01, with z along the axis of Vzz. These counts move charge from anions to cations, so they compare only between sites with like neighbours, and to about 0.03 electron. A positive imbalance makes Vzz more positive, but uneven p orbitals, which aren't counted, often outweigh it.", "The gradient at Au1, Au2 and Au3 is less sure than the known error says. Those of linear gold(I) were 11 to 38% too small, and those of square-planar gold(III) up to 1.9 mm/s off, most of all where the measured one is near zero.", "At Zn, a coarser mesh of k-points may change the gradient by up to a quarter, or by 0.04 × 10²¹ V/m² where it is small."]}, "run_times": {"this_property": ["r²SCAN single point with electric field gradients (7 atoms, 4,000 k-points): 84 s on 4 vCPUs (Intel Xeon).", "r²SCAN single point with electric field gradients on a coarser k-mesh as a check (7 atoms, 1,568 k-points): 30 s on 4 vCPUs (Intel Xeon).", "r²SCAN single point (7 atoms, 864 k-points): 20 s on 4 vCPUs (AMD EPYC).", "Together these used 8.9 vCPU-minutes."]}}